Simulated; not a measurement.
{"subject": "A step of wet etching: the Si–Sb bond of Si(OH)₃–SbH₂, attacked in water by OH⁻, with 3 further water molecules", "context": "The cluster is a free molecule that stands for one site of antimony-doped silicon, with no lattice to hold it. The etchant is met in TMAH, KOH and ammonia baths. Clusters and etchants are crossed systematically, so this needn't be a workable etch, and one step's rate isn't a film's etch rate.", "cluster_smiles": "O[Si:1](O)(O)[SbH2:2]", "etchant_smiles": "[OH-:3]", "numbered_atoms": "1 is the centre, 2 leaves it, and 3 or an atom like it attacks. Protons on N, O, S and halogens are free to move, so the names are of the starting forms.", "total_charge": -1, "method": {"search": "A learned potential (OrbMol-v2), with a correction for the solvent that we fitted to DFT, searched at random for the complexes, intermediates and saddles, with protons passing directly or by way of the other molecules. It kept only paths on which the named etchant breaks the named bond, though a water may bind the centre too, and which leave the cluster's other bonds whole. So an attack by another of the molecules, on another bond or on a capping group may be faster. Most of that search ran on a quicker network that we taught to copy the potential, which then refined the lowest. All structures are closed shells, so no path by way of radicals, or of the solid's own electrons and holes, was searched.", "structures_and_vibrations": "B3LYP-D4 in PySCF, in a C-PCM continuum of water with SMD's radii (but at least 2 Å for metals), then converged the lowest candidates, followed each saddle downhill to both its ends by relaxations in short steps, and gave the vibrations, by differences of its forces. Its basis is def2-SVP on H to F, and def2-TZVP on heavier atoms without the main groups' f functions, with diffuse functions on N, chalcogens and halogens. Every structure, vibration and energy here is from DFT or beyond. ", "energies": "Final energies are single points by PySCF, in the def2-TZVPD basis with density fitting, in SMD's continuum of water at 25 °C, with SMD18's radii for Br and I and at least 2 Å for each metal. Elements past Kr have def2's scalar-relativistic core potentials, and there is no other relativity, no spin–orbit coupling and no counterpoise correction. The second continuum is C-PCM, with 1.2 times the van der Waals radii (1.32 Å for H, and at least 2.4 Å for metals) and no surface tensions. The values in a vacuum are on the same structures. There most ions with two or more negative charges don't bind their last electrons, which only the basis holds in. CCSD(T) is a composite estimate of its basis limit in a vacuum, with ωB97M-V's solvation energy added: Hartree–Fock in quadruple zeta, MP2's correlation extrapolated from triple and quadruple zeta (both by PySCF), and Psi4's DLPNO-CCSD(T) less its local MP2 in triple zeta, with its normal cut-offs, but for a tight one on pairs and looser ones on triples. The bases are jun-cc-pV(n+d)Z for H, B to F and Al to Cl, cc-pwCVnZ for the d block, and aug-cc-pwCVnZ less its highest diffuse shell for the heavier p block, with core potentials from Cu on. The d block's outer cores and the heavier p block's d shells are correlated, and other cores are frozen. On 14 small reactions of ours, the local approximation was 0.014 eV (0.6% of their mean size) from canonical CCSD(T) on average, and at most 0.04 eV (3%), and bound every complex a little too weakly.", "charges_and_bond_orders": "Charges, Wiberg's bond orders (both in intrinsic atomic orbitals) and frontier levels are ωB97M-V's in SMD. Atoms are numbered by their lines in that point's own structure, and angles are in degrees.", "free_energies": "A free energy adds to each method's energy the zero-point and thermal terms of a rigid rotor and harmonic oscillator, with Grimme's free-rotor entropy for soft modes, at 1 mol/L. Each state is the lowest arrangement that was found for it, with no symmetry number or entropy of conformers, so values are for one bond. Changes of conformer and of hydrogen bonds, the moves of protons away from an intermediate's centre or within the reactants' and products' complexes, and a metal's uptake of water are all taken to be fast.", "barriers_and_rates": "The barrier is the largest rise in free energy along the path, from the separate reactants, their complex, or any intermediate that is reached before that rise's top. B3LYP-D4, with estimated thermal terms, judges which minima off the path are so reached. But where such a minimum seemed deep enough to raise the barrier, and its way in lay within about 30 kJ/mol of that top, ωB97M-V at 25 °C settles it for all methods. Every method's barrier is along the path that is lowest by ωB97M-V, which needn't be its own lowest. Rates are Eyring's, with no tunnelling or recrossing. The continuum is that of pure water at 25 °C at every temperature, which is a rough stand-in for a hot or concentrated bath, and its own entropy is counted in the energy. Bringing molecules together costs a gas's entropy here, so a barrier from the separate reactants probably grows too fast with temperature, by roughly 15 kJ/mol in 100 K, and these rates give no reliable activation energy."}, "known_errors": "These calculations missed their check against measurements, in every method. On 31 measured rates of molecules in water, ωB97M-V's barriers are 13 kJ/mol (17%) off on average, which is over a hundredfold in rate. It orders 49 of 53 clearly different pairs of molecules' rates rightly, but its differences are about as far off as the measured ones are large. Against 19 etch rates of Si, Ge and their compounds, each taken as one site's barrier, it's 27 kJ/mol (30%) off, and orders only 16 of 21 clear pairs rightly, so it doesn't predict selectivities. Its 22 activation energies are 30 kJ/mol (51%) too low on average. No molecule tested an oxidation, fluoride's attack on Si, or any bond of Si or Ge but Si–O, and nothing tested HfO₂, ZrO₂, a low-k film or any III–V compound but AlN. Water's own path also runs in such a bath, so a barrier above water's doesn't mean that this etchant slows the step. In our own tests, three new searches in place of the one, with an earlier and less thorough way of following them up, moved 102 barriers by 4 kJ/mol (6%) on average, 13 of them by over 10, and by at most 26. Converging and vibrating the structures again in a triple-zeta basis on every atom moved 21 smaller cases' barriers by 1.2 kJ/mol (1.4%) on average, and by at most 4. The forces leave out the grid's response. Adding it, on a finer grid, moved 34 structures' free energies by 0.3 kJ/mol on average (0.4% of a typical barrier), and by at most 3.", "separate_reactants": {"about": "The zero of every level is the cluster alone at 1 mol/L, and the etchant together with its waters at 1 mol/L, each in the continuum.", "cluster": {"centre": "Si2", "centre's_charge": 1.55, "centre's_neighbours": [{"atoms": "Si2–Sb5", "group": "SbH₂, which leaves", "length_ang": 2.591, "bond_order": 0.91, "charge": 0.13}, {"atoms": "Si2–O1", "group": "OH", "length_ang": 1.649, "bond_order": 0.73, "charge": -0.92, "hydrogen_bonds_accepted": 0, "angle_from_the_leaving_atom": 112}, {"atoms": "Si2–O3", "group": "OH", "length_ang": 1.649, "bond_order": 0.73, "charge": -0.92, "hydrogen_bonds_accepted": 0, "angle_from_the_leaving_atom": 112}, {"atoms": "Si2–O4", "group": "OH", "length_ang": 1.649, "bond_order": 0.74, "charge": -0.92, "hydrogen_bonds_accepted": 0, "angle_from_the_leaving_atom": 115}], "highest_filled_eV": -8.813, "lowest_empty_eV": 0.687}, "etchant_with_its_waters": {"molecules": "OH⁻ + 3 H₂O", "highest_filled_eV": -9.85}}, "mechanism": "associative: the centre takes a new group, and the bond breaks afterwards", "lowest_path_found": [{"point": "the reactants' complex", "molecules": "SbSiH₄O₃⁻ + 4 H₂O", "free_energy_at_25_C_kJ_per_mol": {"ωB97M-V": -13.5, "PBE0-D3(BJ)": -16.2, "r²SCAN-D4": -19.6, "LC-ωPBE-D3(BJ)": -10.1, "ωB97M-V in C-PCM": -24.1}, "energy_without_thermal_terms_by_ωB97M-V_kJ_per_mol": -88.4, "centre": "Si2", "centre's_charge": 1.54, "centre's_neighbours": [{"atoms": "Si2–Sb5", "group": "SbH₂, which leaves", "length_ang": 2.614, "bond_order": 0.82, "charge": -0.01}, {"atoms": "Si2–O1", "group": "OH", "length_ang": 1.659, "bond_order": 0.72, "charge": -0.94, "hydrogen_bonds_accepted": 0, "angle_from_the_leaving_atom": 111}, {"atoms": "Si2–O3", "group": "O", "length_ang": 1.596, "bond_order": 0.93, "charge": -1.09, "hydrogen_bonds_accepted": 2, "angle_from_the_leaving_atom": 107}, {"atoms": "Si2–O4", "group": "OH", "length_ang": 1.66, "bond_order": 0.72, "charge": -0.95, "hydrogen_bonds_accepted": 0, "angle_from_the_leaving_atom": 107}]}, {"point": "saddle 1", "what": "Between the two ends of its descents, Si2–O6 forms.", "unstable_mode_per_cm": "143i", "that_mode_mostly_changes": ["Si2–O6"], "free_energy_at_25_C_kJ_per_mol": {"ωB97M-V": 37.7, "PBE0-D3(BJ)": 41.6, "r²SCAN-D4": 33.7, "LC-ωPBE-D3(BJ)": 44.3, "ωB97M-V in C-PCM": 29.4}, "energy_without_thermal_terms_by_ωB97M-V_kJ_per_mol": -40.7, "centre": "Si2", "centre's_charge": 1.52, "centre's_neighbours": [{"atoms": "Si2–Sb5", "group": "SbH₂, which leaves", "length_ang": 2.591, "bond_order": 0.88, "charge": 0.09}, {"atoms": "Si2–O1", "group": "OH", "length_ang": 1.669, "bond_order": 0.71, "charge": -0.93, "hydrogen_bonds_accepted": 0, "angle_from_the_leaving_atom": 120}, {"atoms": "Si2–O3", "group": "OH", "length_ang": 1.647, "bond_order": 0.75, "charge": -0.93, "hydrogen_bonds_accepted": 0, "angle_from_the_leaving_atom": 116}, {"atoms": "Si2–O4", "group": "OH", "length_ang": 1.69, "bond_order": 0.66, "charge": -0.94, "hydrogen_bonds_accepted": 0, "angle_from_the_leaving_atom": 104}, {"atoms": "Si2–O6", "group": "OH", "length_ang": 2.455, "bond_order": 0.19, "charge": -0.91, "hydrogen_bonds_accepted": 2, "angle_from_the_leaving_atom": 77}]}, {"point": "intermediate 1", "what": "an adduct", "molecules": "SbSiH₆O₄⁻ + 3 H₂O", "free_energy_at_25_C_kJ_per_mol": {"ωB97M-V": -2.3, "PBE0-D3(BJ)": 7.5, "r²SCAN-D4": 2.9, "LC-ωPBE-D3(BJ)": 8.1, "ωB97M-V in C-PCM": -14.5}, "energy_without_thermal_terms_by_ωB97M-V_kJ_per_mol": -86.3, "centre": "Si2", "centre's_charge": 1.66, "centre's_neighbours": [{"atoms": "Si2–Sb5", "group": "SbH₂, which leaves", "length_ang": 2.802, "bond_order": 0.63, "charge": -0.18}, {"atoms": "Si2–O1", "group": "OH", "length_ang": 1.699, "bond_order": 0.66, "charge": -0.9, "hydrogen_bonds_accepted": 1, "angle_from_the_leaving_atom": 85}, {"atoms": "Si2–O3", "group": "OH", "length_ang": 1.684, "bond_order": 0.71, "charge": -0.91, "hydrogen_bonds_accepted": 0, "angle_from_the_leaving_atom": 93}, {"atoms": "Si2–O4", "group": "OH", "length_ang": 1.748, "bond_order": 0.58, "charge": -0.92, "hydrogen_bonds_accepted": 1, "angle_from_the_leaving_atom": 174}, {"atoms": "Si2–O7", "group": "OH", "length_ang": 1.703, "bond_order": 0.66, "charge": -0.89, "hydrogen_bonds_accepted": 1, "angle_from_the_leaving_atom": 85}]}, {"point": "saddle 2", "what": "Between the two ends of its descents, Si2–Sb5 breaks.", "unstable_mode_per_cm": "105i", "that_mode_mostly_changes": ["Si2–Sb5"], "free_energy_at_25_C_kJ_per_mol": {"ωB97M-V": -6.1, "PBE0-D3(BJ)": 4.7, "r²SCAN-D4": 1.8, "LC-ωPBE-D3(BJ)": 7.6, "ωB97M-V in C-PCM": -20.9}, "energy_without_thermal_terms_by_ωB97M-V_kJ_per_mol": -79.4, "note": "By ωB97M-V, with the thermal terms, it lies under a neighbouring minimum, and so is no barrier from that side.", "centre": "Si2", "centre's_charge": 1.79, "centre's_neighbours": [{"atoms": "Si2–Sb5", "group": "SbH₂, which leaves", "length_ang": 3.124, "bond_order": 0.38, "charge": -0.4}, {"atoms": "Si2–O1", "group": "OH", "length_ang": 1.671, "bond_order": 0.69, "charge": -0.89, "hydrogen_bonds_accepted": 1, "angle_from_the_leaving_atom": 81}, {"atoms": "Si2–O3", "group": "OH", "length_ang": 1.661, "bond_order": 0.74, "charge": -0.91, "hydrogen_bonds_accepted": 0, "angle_from_the_leaving_atom": 86}, {"atoms": "Si2–O4", "group": "OH", "length_ang": 1.665, "bond_order": 0.71, "charge": -0.92, "hydrogen_bonds_accepted": 0, "angle_from_the_leaving_atom": 81}, {"atoms": "Si2–O7", "group": "OH", "length_ang": 1.707, "bond_order": 0.62, "charge": -0.9, "hydrogen_bonds_accepted": 1, "angle_from_the_leaving_atom": 176}]}, {"point": "intermediate 2", "what": "an intermediate with the bond broken and a new group on the centre", "molecules": "SiH₄O₄ + SbH₂⁻ + 3 H₂O", "free_energy_at_25_C_kJ_per_mol": {"ωB97M-V": -70.4, "PBE0-D3(BJ)": -62.6, "r²SCAN-D4": -67.0, "LC-ωPBE-D3(BJ)": -57.3, "ωB97M-V in C-PCM": -83.9}, "energy_without_thermal_terms_by_ωB97M-V_kJ_per_mol": -144.4, "centre": "Si2", "centre's_charge": 1.94, "centre's_neighbours": [{"atoms": "Si2–Sb5", "group": "SbH₂, which leaves", "length_ang": 4.353, "bond_order": 0, "charge": -0.56}, {"atoms": "Si2–O1", "group": "OH", "length_ang": 1.636, "bond_order": 0.75, "charge": -0.93, "hydrogen_bonds_accepted": 0, "angle_from_the_leaving_atom": 52}, {"atoms": "Si2–O3", "group": "OH", "length_ang": 1.628, "bond_order": 0.77, "charge": -0.95, "hydrogen_bonds_accepted": 0, "angle_from_the_leaving_atom": 92}, {"atoms": "Si2–O4", "group": "OH", "length_ang": 1.64, "bond_order": 0.74, "charge": -0.92, "hydrogen_bonds_accepted": 0, "angle_from_the_leaving_atom": 154}, {"atoms": "Si2–O8", "group": "OH", "length_ang": 1.645, "bond_order": 0.73, "charge": -0.92, "hydrogen_bonds_accepted": 1, "angle_from_the_leaving_atom": 75}]}, {"point": "saddle 3", "what": "Between the two ends of its descents, H15 moves from O6 to Sb5.", "unstable_mode_per_cm": "1185i", "that_mode_mostly_changes": ["O6–H15", "Sb5–H15"], "free_energy_at_25_C_kJ_per_mol": {"ωB97M-V": -31.8, "PBE0-D3(BJ)": -30.2, "r²SCAN-D4": -44.2, "LC-ωPBE-D3(BJ)": -20.9, "ωB97M-V in C-PCM": -46.2}, "energy_without_thermal_terms_by_ωB97M-V_kJ_per_mol": -92.4, "centre": "Si2", "centre's_charge": 1.9, "centre's_neighbours": [{"atoms": "Si2–Sb5", "group": "SbH₃, which leaves", "length_ang": 4.197, "bond_order": 0, "charge": -0.14}, {"atoms": "Si2–O1", "group": "OH", "length_ang": 1.657, "bond_order": 0.71, "charge": -0.95, "hydrogen_bonds_accepted": 0, "angle_from_the_leaving_atom": 108}, {"atoms": "Si2–O3", "group": "OH", "length_ang": 1.653, "bond_order": 0.72, "charge": -0.93, "hydrogen_bonds_accepted": 0, "angle_from_the_leaving_atom": 70}, {"atoms": "Si2–O4", "group": "OH", "length_ang": 1.648, "bond_order": 0.73, "charge": -0.95, "hydrogen_bonds_accepted": 0, "angle_from_the_leaving_atom": 143}, {"atoms": "Si2–O6", "group": "O", "length_ang": 1.609, "bond_order": 0.86, "charge": -1.03, "hydrogen_bonds_accepted": 2, "angle_from_the_leaving_atom": 46}], "other_changing_bonds": [{"atoms": "Sb5–H15", "length_ang": 1.93, "bond_order": 0.66}, {"atoms": "O6–H15", "length_ang": 1.358, "bond_order": 0.3}]}, {"point": "the products' complex", "molecules": "SiH₃O₄⁻ + SbH₃ + 3 H₂O", "free_energy_at_25_C_kJ_per_mol": {"ωB97M-V": -91.7, "PBE0-D3(BJ)": -76.4, "r²SCAN-D4": -87.8, "LC-ωPBE-D3(BJ)": -83.2, "ωB97M-V in C-PCM": -84.2}, "energy_without_thermal_terms_by_ωB97M-V_kJ_per_mol": -155.1, "centre": "Si2", "centre's_charge": 1.88, "centre's_neighbours": [{"atoms": "Si2–Sb5", "group": "SbH₃, which leaves", "length_ang": 4.197, "bond_order": 0, "charge": 0.34}, {"atoms": "Si2–O1", "group": "OH", "length_ang": 1.67, "bond_order": 0.68, "charge": -0.94, "hydrogen_bonds_accepted": 0}, {"atoms": "Si2–O3", "group": "OH", "length_ang": 1.654, "bond_order": 0.72, "charge": -0.96, "hydrogen_bonds_accepted": 0}, {"atoms": "Si2–O4", "group": "O", "length_ang": 1.584, "bond_order": 0.96, "charge": -1.09, "hydrogen_bonds_accepted": 2}, {"atoms": "Si2–O6", "group": "OH", "length_ang": 1.662, "bond_order": 0.69, "charge": -0.94, "hydrogen_bonds_accepted": 0}]}], "barrier": {"at_25_C_kJ_per_mol": {"ωB97M-V": 51.2, "PBE0-D3(BJ)": 57.8, "r²SCAN-D4": 53.3, "LC-ωPBE-D3(BJ)": 54.4, "ωB97M-V in C-PCM": 53.5}, "range_over_the_methods_kJ_per_mol": 6.6, "that_range_as_percent_of_ωB97M-V's_barrier": 13, "by_ωB97M-V_it_runs": "from the reactants' complex to saddle 1", "its_parts_by_ωB97M-V_kJ_per_mol": {"energy_in_a_vacuum": 36.1, "the_continuum": 11.6, "zero_point_energy": -2.6, "thermal_enthalpy": -3.4, "minus_T_times_entropy": 9.6}, "the_same_rise_by_the_structures'_B3LYP-D4_kJ_per_mol": 66.5}, "rates": [{"celsius": 25, "barrier_by_ωB97M-V_kJ_per_mol": 51.2, "log10_of_the_rate_per_second_with_1_mol_per_L_of_etchant": {"ωB97M-V": 3.8, "PBE0-D3(BJ)": 2.7, "r²SCAN-D4": 3.5, "LC-ωPBE-D3(BJ)": 3.3, "ωB97M-V in C-PCM": 3.4}, "log10_of_the_dilute_rate_constant_from_the_separate_reactants_by_ωB97M-V_L_per_mol_s": 6.2}, {"celsius": 80, "barrier_by_ωB97M-V_kJ_per_mol": 52.6, "log10_of_the_rate_per_second_with_1_mol_per_L_of_etchant": {"ωB97M-V": 5.1, "PBE0-D3(BJ)": 4.1, "r²SCAN-D4": 4.8, "LC-ωPBE-D3(BJ)": 4.6, "ωB97M-V in C-PCM": 4.7}}], "net_reaction": {"about": "That bond's reaction with the neutral reagent, between separate molecules in the continuum with no explicit water, each at 1 mol/L but for water, which is pure. Against eight measured equilibria, ωB97M-V's net reactions are 28 kJ/mol (109%) too favourable for the four in which HF replaces a borate's OH, and 6 (47%) off on average for the rest.", "smiles": "O + O[Si](O)(O)[SbH2] >> O[Si](O)(O)O + [SbH3]", "free_energy_at_25_C_kJ_per_mol": {"ωB97M-V": -97.0, "PBE0-D3(BJ)": -81.3, "r²SCAN-D4": -94.4, "LC-ωPBE-D3(BJ)": -88.8, "CCSD(T)": -93.6, "ωB97M-V in C-PCM": -101.3}, "energy_without_thermal_terms_by_ωB97M-V_kJ_per_mol": -80.9}, "other_saddles_or_held_points": {"about": "These are the structures' own B3LYP-D4 energies, with no thermal terms, above the reactants' complex. None is on the paths above.", "list": [{"between": ["intermediate 2", "an intermediate with the bond broken and a new group on the centre"], "is_a_saddle": true, "energy_kJ_per_mol": 27.2, "changing_bonds_ang": ["O–H 1.44", "O–H 1.15", "O–H 1.06", "O–H 1.29"]}, {"between": ["intermediate 2", "an intermediate with the bond broken and a new group on the centre"], "is_a_saddle": true, "energy_kJ_per_mol": 40.0, "changing_bonds_ang": ["O–H 1.21", "O–H 1.53", "O–H 1.03", "O–H 1.55", "O–H 1.21", "O–H 1.03"]}, {"between": ["the reactants' complex", "an intermediate with the bond broken and a new group on the centre"], "is_a_saddle": true, "energy_kJ_per_mol": 84.8, "changing_bonds_ang": ["Si–Sb 3.14", "Si–O 1.88"]}, {"between": ["the reactants' complex", "intermediate 2"], "is_a_saddle": true, "energy_kJ_per_mol": 85.7, "changing_bonds_ang": ["Si–Sb 3.11", "Si–O 1.89", "O–H 1.54", "O–H 1.03"]}, {"between": ["the reactants' complex", "an intermediate with the bond broken and a new group on the centre"], "is_a_saddle": true, "energy_kJ_per_mol": 87.6, "changing_bonds_ang": ["Si–Sb 3.04", "Si–O 1.89", "O–H 1.56", "O–H 1.02"]}]}, "starts_in_the_search": 8796, "series": ["Si(OH)₃ bound to a dopant, in which what changes is the group that leaves", "Si(OH)₃–SbH₂ with each etchant"], "structures_ang": {"the separate cluster": ["O 0.815 0.222 -1.832", "Si -0.165 0.022 -0.521", "O -1.579 0.790 -0.883", "O -0.522 -1.587 -0.462", "Sb 0.919 0.973 1.632", "H 1.217 1.092 -1.980", "H -2.272 0.823 -0.206", "H 0.156 -2.198 -0.134", "H 1.815 -0.481 1.826", "H -0.384 0.344 2.561"], "the reactants' complex": ["O 0.127 -0.796 -2.171", "Si -0.054 -0.800 -0.522", "O -0.957 0.388 0.046", "O -0.667 -2.321 -0.260", "Sb 2.256 -0.665 0.694", "O -0.367 2.775 -0.843", "O -1.288 -2.581 2.418", "O -1.628 0.124 2.561", "O 0.929 1.713 -2.996", "H 0.444 0.064 -2.542", "H -0.636 1.872 -0.471", "H -0.894 -2.508 0.683", "H 2.697 0.759 -0.166", "H 3.070 -1.659 -0.452", "H -1.196 3.211 -1.089", "H -0.497 -2.831 2.918", "H -1.402 -1.609 2.588", "H -0.953 0.573 3.091", "H -1.356 0.279 1.597", "H 1.880 1.814 -2.838", "H 0.492 2.198 -2.248"], "saddle 1": ["O 2.147 -0.406 0.909", "Si 1.284 0.901 0.333", "O 0.899 0.859 -1.268", "O 2.532 2.032 0.188", "Sb -0.433 2.084 1.871", "O -0.485 -0.786 0.553", "O -0.174 -2.772 -1.065", "O -1.058 -0.623 -2.620", "O -2.668 0.130 -0.477", "H 1.548 -1.163 1.022", "H 0.180 0.289 -1.619", "H 2.908 2.339 1.025", "H 0.740 3.088 2.644", "H -0.291 0.908 3.113", "H -0.619 -1.004 1.487", "H 0.778 -2.914 -1.173", "H -0.257 -2.035 -0.359", "H -1.770 -0.324 -2.008", "H -0.769 -1.482 -2.234", "H -1.825 -0.209 -0.003", "H -2.668 1.086 -0.321"], "intermediate 1": ["O -0.209 -1.596 0.451", "Si -0.974 -0.099 0.694", "O -2.284 0.077 1.738", "O -2.016 -0.397 -0.677", "Sb 0.914 0.235 2.737", "O 2.385 1.436 -0.622", "O -0.291 1.314 0.032", "O 1.947 -1.232 -1.373", "O -0.410 -0.685 -2.960", "H -0.691 -2.157 -0.181", "H -2.027 0.291 2.646", "H -2.786 0.185 -0.740", "H 0.160 1.598 3.488", "H 0.152 -0.827 3.868", "H 1.438 1.461 -0.341", "H 0.445 -0.876 -2.519", "H -0.688 1.555 -0.822", "H 2.225 -0.310 -1.171", "H 1.312 -1.438 -0.655", "H -1.037 -0.568 -2.210", "H 2.433 2.033 -1.384"], "saddle 2": ["O 0.030 -1.404 0.628", "Si -0.948 -0.059 0.794", "O -2.255 -0.071 1.819", "O -0.236 1.408 0.455", "Sb 0.786 0.248 3.375", "O 1.961 0.886 -2.338", "O -1.830 -0.317 -0.644", "O 2.689 -0.752 -0.179", "O -0.500 -0.123 -3.018", "H -0.239 -1.985 -0.104", "H -2.009 0.084 2.745", "H -0.412 1.721 -0.449", "H -0.203 1.365 4.258", "H 0.130 -1.065 4.297", "H 1.799 1.792 -2.037", "H -1.012 -0.230 -2.177", "H -2.683 0.138 -0.707", "H 2.466 -0.157 -0.931", "H 1.816 -1.000 0.186", "H -0.420 -1.018 -3.380", "H 1.069 0.540 -2.593"], "intermediate 2": ["O 2.048 0.389 0.618", "Si 1.680 0.041 -0.938", "O 1.553 -1.546 -1.281", "O 2.969 0.621 -1.768", "Sb -0.850 -0.348 2.583", "O -2.121 -0.649 -1.067", "O -0.616 -2.819 -0.312", "O 0.265 0.770 -1.352", "O -0.523 2.635 0.410", "H 1.290 0.350 1.256", "H -1.264 -2.114 -0.563", "H 3.053 0.391 -2.705", "H -2.308 0.188 1.817", "H -1.239 0.573 3.996", "H -2.450 -0.311 -0.218", "H -0.588 -2.780 0.659", "H 0.775 -2.050 -0.917", "H -1.306 -0.122 -1.233", "H -0.002 1.550 -0.793", "H 0.184 3.252 0.659", "H -0.551 1.980 1.148"], "saddle 3": ["O 1.513 -0.508 -0.592", "Si 0.221 -1.134 0.236", "O 0.823 -2.356 1.174", "O -0.766 -1.912 -0.831", "Sb 0.521 0.131 4.227", "O -0.534 -0.019 1.117", "O -1.063 -0.471 -3.152", "O 0.489 1.571 -2.140", "O -0.853 2.383 0.053", "H 1.308 0.260 -1.170", "H 1.059 -2.106 2.083", "H -0.906 -1.456 -1.697", "H 1.687 -1.113 3.940", "H -0.616 -1.039 4.793", "H -0.118 0.069 2.406", "H 0.949 2.274 -2.620", "H -0.613 -0.890 -3.900", "H -0.505 0.310 -2.921", "H -0.022 2.011 -1.408", "H -1.802 2.515 -0.086", "H -0.772 1.481 0.489"], "the products' complex": ["O -1.830 1.945 0.173", "Si -1.912 0.334 -0.257", "O -1.778 -0.544 1.138", "O -0.894 -0.085 -1.395", "Sb 1.786 1.382 1.428", "O -3.478 0.174 -0.791", "O 0.830 1.660 -2.376", "O 0.857 -1.980 -1.202", "O 0.389 -2.191 1.449", "H -1.007 2.207 0.617", "H -0.987 -1.126 1.259", "H 0.163 1.014 -1.990", "H 2.268 0.149 2.526", "H 3.177 2.321 1.806", "H -4.181 0.392 -0.162", "H 1.567 1.641 -1.748", "H 2.601 0.611 0.127", "H 0.526 -2.741 -1.700", "H 0.147 -1.258 -1.304", "H 0.657 -2.188 0.491", "H 1.098 -1.717 1.909"]}, "run_times": ["search by a learned potential (OrbMol-v2) plus a model of solvation, 2 runs (11 to 21 atoms): 298 to 1,291 s each on 16 vCPUs (AMD EPYC).", "convergence of saddles, with the descents to their ends, by B3LYP-D4 in C-PCM water, in PySCF, 8 runs (21 atoms): 413 to 893 s each on 8 vCPUs (AMD EPYC, Intel Xeon).", "relaxation of the lowest candidates by B3LYP-D4 in C-PCM water, in PySCF, 4 runs (21 atoms): 302 to 421 s each on 8 vCPUs (AMD EPYC, Intel Xeon).", "vibrations by B3LYP-D4 in C-PCM water, in PySCF, 7 runs (21 atoms): 370 to 642 s each on 16 vCPUs (AMD EPYC, Intel Xeon).", "def2-TZVPD single points in PySCF, in four functionals in SMD water, and in ωB97M-V also in C-PCM and a vacuum, 15 runs (3 to 21 atoms): 18 to 956 s each on 4 vCPUs (AMD EPYC, Intel Xeon).", "search by a learned potential (OrbMol-v2) plus a model of solvation, 4 runs (3 to 10 atoms): 10 to 208 s each on 4 vCPUs (AMD EPYC).", "relaxation of the lowest candidates by B3LYP-D4 in C-PCM water, in PySCF, 5 runs (3 to 11 atoms): 12 to 109 s each on 4 vCPUs (AMD EPYC).", "vibrations by B3LYP-D4 in C-PCM water, in PySCF, 5 runs (3 to 11 atoms): 7 to 153 s each on 4 vCPUs (AMD EPYC)."]}